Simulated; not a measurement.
{"formula": "K3Rh(C2O4)2Cl2·4H2O", "space_group": "C2/m", "property": "lattice thermal conductivity", "of": {"temperature_K": 300}, "method": {"name": "the phonons' Boltzmann equation with three-phonon, four-phonon and isotope scattering, and wave-like tunnelling between branches, on forces from r²SCAN", "program": "The DFT code, phono3py 4.13 and FourPhonon 1.3, with our own scripts for the force constants", "known_error": "In our tests near 300 K, some in PBEsol, crystals that were too anharmonic for this method or had imaginary modes came out at 0.3 to 4 times the measured value."}, "notes": ["The crystal is taken as perfectly ordered, and any mixing of its elements on one kind of site, as in a solid solution, would usually lower the conductivity, and greatly if their masses differ widely.", "An element's sites are numbered in the order in which the structure lists them.", "Wavevectors q are in the reciprocal axes of the conventional cell.", "The remaining notes are on the crystal's structure and ground state.", "In our tests on compounds of Rh, Ir, Pd, Pt or Au with oxygen or a halogen, the gap in r²SCAN was typically 30 to 50% narrower than HSE06's, which may itself be too wide."], "caution": "Some of these results are doubtful; see the notes after them.", "structure": {"cell": {"a": 11.627, "b": 11.736, "c": 6.251, "beta": 116.91}, "sites": [["K", "2a", 0, 0, 0], ["K", "4h", 0, 0.2673, 0.5], ["Rh", "2b", 0, 0.5, 0], ["H", "8j", 0.131, 0.2454, 0.0864], ["H", "8j", 0.2127, 0.1586, 0.0316], ["C", "8j", 0.2307, 0.434, 0.392], ["O", "8j", 0.1281, 0.1934, 0.9629], ["O", "8j", 0.1234, 0.387, 0.2414], ["O", "8j", 0.1735, 0.1182, 0.4692], ["Cl", "4i", 0.364, 0, 0.1868]], "relaxed_in": "r²SCAN", "starting_structure": "a calculated one from the Materials Project"}, "values": {"conductivity_W_per_m_K": null}, "ground_state": {"method": "r²SCAN", "program": "dft", "energy_above_hull_meV_per_atom": 53, "magnetic_order": "none"}, "notes_on_the_results": {"notes": ["The conductivity isn't settled, since at 300 K the calculated widths of its phonons are on average 85.1% of their frequencies, counting none as over 100%, and we trust this perturbation theory only up to 8%. Without four-phonon scattering, whose calculated rates are unsure once they are so high, the mean width would be 8.3%. The fitted force constants give no imaginary phonon.", "The mesh of phonons is too coarse for it. The solution itself came to 1.71 W/(m K), as a mean over directions. That and the figures below may be far off, and count as no values. In our tests, crystals that were too anharmonic mostly came out at 0.4 to 0.9 times their measured conductivities, but CuI at 4 times. The force constants were fitted to the forces in 70 randomly displaced supercells, with Born charges found by perturbation theory with r²SCAN.", "By direction, the solution came to 2.00 W/(m K) along a, 1.58 along b and 1.16 along c, and its principal values are 1.14, 1.58 and 2.41. The lowest lies 8° from c.", "The heat capacity is 2.04 MJ/(m³ K). In displacements as large as classical thermal motion's, the cubic forces are 16% of the harmonic ones. The strongest bonds set that figure, which says little of a loosely held atom. Over all the modes, most of which carry little heat, the phonons' widths are on average 85.1% of their frequencies, and would be 8.3% without four-phonon scattering. Four-phonon collisions make 78% of the scattering of those that carry the heat.", "Half of the heat is carried by phonons below 31 cm⁻¹, and nine tenths below 73, in a spectrum that reaches 3727 and whose widest gap runs from 1740 to 3599. Half is carried by free paths of over 1.2 nm, in modes that hold 0.23% of the heat capacity. Half is carried by phonons that are faster than 2.1 km/s, and half by those that live longer than 0.47 ps. These medians follow whichever modes still carry the heat, so more scattering can raise them. Those figures are of the mean over directions. In the worst one, half of the heat is carried by modes that hold 0.14% of the heat capacity, and the carriers' velocities have a median component that way of 1.5 km/s, and their lifetimes a median of 0.55 ps. In the best, those are 0.14%, 1.7 km/s and 0.55 ps.", "By frequency, in steps of 20 cm⁻¹ from zero, the shares of the heat are 19, 52, 18, 4, 2, 1 and 1%, with 5% above 140. By branch, counted from the lowest at each wavevector, the first 6 carry 31, 38, 19, 1, 1 and 1%, and the other 84 together 10%.", "These are the 8 modes with the largest shares of the heat on this mesh of 126 wavevectors, each with its number of equivalent wavevectors, its frequency, speed and lifetime, and their joint share: branch 2 at q = (0, 0, 1/7), ×2, 19 cm⁻¹, 2.2 km/s, 2.9 ps, 11.6%; branch 1 at q = (1/3, 0, 0), ×2, 21 cm⁻¹, 2.1 km/s, 1.9 ps, 7.7%; branch 3 at q = (0, 1/3, 0), ×2, 40 cm⁻¹, 3.9 km/s, 0.47 ps, 7.1%; branch 2 at q = (1/3, 0, −1/7), ×2, 23 cm⁻¹, 2.2 km/s, 1.4 ps, 6.5%; branch 1 at q = (0, 0, 1/7), ×2, 17 cm⁻¹, 2.0 km/s, 2.1 ps, 6.5%; branch 3 at q = (0, 0, 1/7), ×2, 34 cm⁻¹, 3.8 km/s, 0.55 ps, 6.4%; branch 2 at q = (0, 1/3, 1/7), ×4, 32 cm⁻¹, 2.2 km/s, 0.50 ps, 3.9%; branch 3 at q = (1/3, 0, −1/7), ×2, 34 cm⁻¹, 3.1 km/s, 0.40 ps, 3.6%. The modes nearest Γ also stand for the longer waves that the mesh misses, so their shares, and those of the lowest frequencies, depend on the mesh. The four-phonon rates are sampled at random, so the lifetime and share of a mode that is scattered mostly that way can be far off.", "It would be 19% higher without four-phonon scattering, the same with one isotope of each element, and the same by relaxation times. Tunnelling between modes gives 98% of it, or 1.7 W/(m K), which is left out of the shares of the heat above. In grains of 100 nm, whose walls scatter every phonon, it is 1.71 W/(m K), or 100% as much. That includes 1.7 W/(m K) of tunnelling, which was calculated again with the walls' scattering added to the modes' widths. Of the heat in those grains, tunnelling aside, half is carried below 31 cm⁻¹ and nine tenths below 74, and the lowest three branches carry 87%. With tunnelling, the conductivity within such a grain is 2.00 W/(m K) along a, 1.58 along b and 1.16 along c. Tunnelling isn't calculated again for the mean values without four-phonon scattering and with one isotope of each element, but is held at 1.7 W/(m K).", "By the fitted force constants, the lowest optical mode at Γ is 52 cm⁻¹, with 78% of its kinetic energy on K (69% on K1) and 13% on O (11% on O1); and the lowest mode of the waves that double the cell, at q = (1/2, 1/2, 0), is 31 cm⁻¹, with 31% of its kinetic energy on O (16% on O2), 28% on Rh, 18% on Cl and 14% on K (14% on K2). Under 40 cm⁻¹ the fit can be off by tens of cm⁻¹, and can hide a weak instability. A mode can be low because its atoms are heavy, so these shares needn't show which atom is held most loosely.", "At 300 K its phonons are strongly damped. Heat then also shifts their frequencies, which is left out, and can change the value by a third or more. The widths and the four-phonon share may be too high, and the conductivity too low, since the crystal has stiff bonds, with phonons up to 3727 cm⁻¹, and where such bonds swing, as in a molecular ion, this method can overstate four-phonon scattering. Hydrogen's zero-point motion is large, and its effect on the force constants is left out. In our test, r²SCAN gave LiH 1.5 times its measured conductivity, and NaH 3 times a pressed pellet's.", "A separate calculation of its harmonic spectrum, by frozen waves, found no imaginary mode at its own wavevectors."]}, "run_times": {"this_property": ["Drawing of randomly displaced supercells: 4 s on 4 vCPUs (Intel Xeon).", "r²SCAN single point, 70 runs: from 5 s (90 atoms, 4 k-points) to 26 s (150 atoms, 2×2×2 k-mesh) on 16 vCPUs, summing to 14 min.", "r²SCAN single point, 4 runs: from 14 s (90 atoms, 2 k-points) to 15 s (120 atoms, 1 k-point) on 4 vCPUs (AMD EPYC), summing to 59 s.", "r²SCAN DFPT permittivity and Born charges with their ground state (30 atoms, 45 k-points, further k-points of its own for the field's response): 16 s on 16 vCPUs (AMD EPYC).", "phono3py and FourPhonon, phonon Boltzmann transport with three-phonon scattering and randomly sampled four-phonon processes, after a fit of force constants to given forces (30 atoms, 126 three-phonon q-points): 6.8 min on 16 vCPUs (Intel Xeon).", "Together these used 5.6 vCPU-hours."]}}